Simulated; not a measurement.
{"formula": "Au2Zn3", "space_group": "Fdd2", "property": "Mössbauer parameters", "of": {"nucleus": "197Au"}, "method": {"name": "r²SCAN", "program": "our DFT code", "known_error": "Those of linear gold(I) were 11 to 38% too small, and those of square-planar gold(III) up to 1.9 mm/s off, most of all where the measured one is near zero."}, "notes": ["Spin–orbit coupling is left out, which can move the gradients at and beside Au. In our tests it moved some heavy elements' by next to nothing, and Bi's in Bi₂Se₃ by over half."], "values": {"sites": {"Au": {"isomer_shift_mm_per_s": null, "quadrupole_splitting_mm_per_s": -0.84, "Vzz_1e21_V_per_m2": -7.89, "asymmetry": 0.15, "Vzz_axis": "at 69° to its shortest bond (to Zn)"}}}, "structure": {"cell": {"a": 9.281, "b": 13.237, "c": 5.007}, "sites": [["Au", "16b", 0.0327, 0.1963, 0], ["Zn", "8a", 0, 0, 0.0716], ["Zn", "16b", 0.0448, 0.0994, 0.5335]], "relaxed_in": "r²SCAN", "starting_structure": "a calculated one from the Alexandria database"}, "ground_state": {"method": "r²SCAN", "program": "our DFT code", "energy_above_hull_meV_per_atom": 36, "magnetic_order": "none"}, "repeats": [{"of": "a Mössbauer calculation", "report": ["Where the record gives no value, any figure that this repeat has for it isn't a value either.", "Mössbauer parameters of ¹⁹⁷Au, by VASP in r²SCAN, for the crystal at rest and without moments. Every atom is held where it was in our DFT code's calculation of the quadrupole splitting.", "Au: quadrupole splitting −0.92 mm/s, from Vzz = −8.65 at 68° to its shortest bond (to Zn) and η = 0.14.", "The isomer shift isn't repeated, since VASP gives no density at a nucleus.", "Vzz is in 10²¹ V/m², and the splitting is for Q = +547 mb.", "Spin–orbit coupling is left out, which can move the gradients at and beside Au.", "The number of sites follows from the structure, which the repeat holds, so it isn't checked.", "In our repeats of about 150 crystals, VASP's gradients of over 10²¹ V/m² at Os to Hg differed in size from those of our DFT code by a median 19%, and were the larger four times in five."]}], "notes_on_the_results": {"notes": ["The parameters are for atoms at rest. Velocities are for the γ ray of 77.3 keV. The splitting has the sign of eQVzz, for the ground level's tabulated quadrupole moment Q of +547 mb (Stone, IAEA, INDC(NDS)-0833, 2021).", "At Au the isomer shift comes out as +1.87 mm/s.", "By Löwdin's projections in our DFT code, Au's d orbitals hold 9.77 electrons, and dxy + dx²−y² − (dxz + dyz)/2 − dz² is +0.01, with z along the axis of Vzz. These counts move charge from anions to cations, so they compare only between sites with like neighbours, and to about 0.03 electron. A positive imbalance makes Vzz more positive, but uneven p orbitals, which aren't counted, often outweigh it.", "The isomer shift is against a source in Pt, from the density at the nucleus by a straight line that is fitted to the measured shifts of 12 sites. It misses those by nearly a fifth of their range, so the shift isn't given as a value.", "The remaining notes are on the crystal's structure and ground state.", "Another structure of this formula, one from Alexandria in space group Cmcm, lies 36 meV per atom below the crystal."]}, "run_times": {"this_property": ["Our DFT code, r²SCAN single point with electric field gradients (10 atoms, 2,916 k-points): 74 s on 16 vCPUs (Intel Xeon).", "Our DFT code, r²SCAN single point with electric field gradients on a coarser k-mesh as a check (10 atoms, 1,280 k-points): 49 s on 4 vCPUs (Intel Xeon).", "Our DFT code, r²SCAN single point (10 atoms, 648 k-points): 2.0 min on 4 vCPUs (Intel Xeon).", "Together these used 31 vCPU-minutes."]}}